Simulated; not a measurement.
{"formula": "SrBi2ZrO6", "space_group": "R3", "property": "effective masses", "method": {"name": "r²SCAN without spin–orbit coupling or phonons, as the bare bands' conductivity masses, averaged over each edge's carriers at 300 K", "program": "The DFT code and BoltzTraP2 26.3.1"}, "notes": ["A carrier's mass is the harmonic mean over directions.", "The distance to the next band is the least at one k-point, among the states within 0.1 eV of the edge.", "Spin–orbit coupling on its heavy atoms can change the masses markedly.", "Coordinates of k are in the reciprocal axes of the conventional cell.", "The remaining notes are on the crystal's structure and ground state.", "With spin–orbit coupling a gap in r²SCAN is usually too narrow, so it needn't be nearer the real one than the gap without."], "caution": "Some of these results are doubtful; see the notes after them.", "values": {"electron_mass_mₑ": 1.0, "electron_masses_by_direction_mₑ": {"in the ab plane": 1.2, "along c": 0.79}, "electron_density_of_states_mass_mₑ": 2.9, "effective_density_of_conduction_states_at_300_K_per_cm3": 1.2e+20, "conduction_bottom_at": "zone-boundary point k = (0, 0.5, 1)", "distance_to_the_next_conduction_band_eV": 0.4, "hole_mass_mₑ": 7.8, "hole_masses_by_direction_mₑ": {"in the ab plane": 6.1, "along c": 17}, "hole_density_of_states_mass_mₑ": 16, "effective_density_of_valence_states_at_300_K_per_cm3": 1.7e+21, "valence_top_at": "near k = (0.65, −0.41, 0.46)", "distance_to_the_next_valence_band_eV": 0.2}, "structure": {"cell": {"a": 6.033, "c": 15.099}, "sites": [["Sr", "3a", 0, 0, 0], ["Bi", "3a", 0, 0, 0.2217], ["Bi", "3a", 0, 0, 0.7203], ["Zr", "3a", 0, 0, 0.5118], ["O", "9b", 0.0079, 0.4079, 0.7895], ["O", "9b", 0.078, 0.6717, 0.2832]], "relaxed_in": "r²SCAN", "starting_structure": "a calculated one from the Alexandria database"}, "ground_state": {"method": "r²SCAN", "program": "dft", "energy_above_hull_meV_per_atom": 92, "magnetic_order": "none"}, "notes_on_the_results": {"notes": ["The remaining notes are on the crystal's structure and ground state.", "Without spin–orbit coupling, a wide gap in r²SCAN of an oxide of Bi is typically within about 10% of the measured edge of absorption."], "on_the_method": {"known_error": "We have no test on bands as narrow as its holes', whose masses depend strongly on the functional, and whose real carriers often hop as small polarons."}}, "run_times": {"this_property": ["r²SCAN single point with band energies, 2 runs (10 atoms, 4×4×4 k-mesh): 9 s (bands at 1 k-point) and 15 s (bands at 60 k-points) on 4 vCPUs (AMD EPYC).", "r²SCAN single point with band energies, 4 runs (10 atoms, 4×4×4 k-mesh): from 10 s (bands at 277 k-points) to 18 s (bands at 320 k-points) on 16 vCPUs (AMD EPYC), summing to 52 s.", "BoltzTraP2, band interpolation and Boltzmann transport (10 atoms, 4 bands, 563 irreducible k-points): 10 s on 4 vCPUs (AMD EPYC).", "Together these used 16 vCPU-minutes."]}}